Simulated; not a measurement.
{"formula": "MgPt7Sn2P2", "space_group": "I4/mmm", "property": "orbital make-up of the electronic states", "method": {"name": "r²SCAN, with Löwdin's projections of the states", "program": "our DFT code", "known_error": "In our tests on 61 crystals, our DFT code and VASP agreed within 0.05 eV on a centre and 1 point on a share nine times in ten, but another choice of orbitals often changes a share by 10 to 60% of itself, and typically moves a centre by 0.1 eV, or by 0.3 for an early metal's d and 0.7 for a metal's p."}, "notes": ["Our DFT code projects the states on free atoms' orbitals, made orthogonal by Löwdin's method, and our own script averages over energy, so counts and shares are approximate.", "A shell's centre is the mean energy of the middle 80% of its filled states, over all its element's atoms, and its marks are the means around their 10% and 90% points. Its count includes its share of the bonds, so a formally empty shell has one too.", "Energies are from the Fermi level, and states are counted down to −12 eV, or −17 for Sn 5s, Sn 5p and P 3p. A shell may have gaps between its marks, so its centre is a mean and needn't be a level. Weight in a distant band can pull a mark far out, and the centre too.", "Densities of states are of both spins, and are converged to about 5%, except beside narrow peaks and in dips. Those at the Fermi level are averaged over about 0.1 eV, so beside a steep edge they take in its tail.", "The rest of the states lies in shells that aren't named, such as most elements' outer s, or in no orbital, as between the atoms. Most metals' empty p shells aren't projected on, so their neighbours' counts and shares take in part of that weight.", "These states are calculated without spin–orbit coupling, which would split Pt 5d and Sn 5p."], "values": {"filled_shells": {"Pt 5d": {"electrons_per_atom": 8.9, "centre_eV": -3.53, "lower_mark_eV": -6.1, "upper_mark_eV": -1.4}, "Sn 5s": {"electrons_per_atom": 1.6, "centre_eV": -7.08, "lower_mark_eV": -9.6, "upper_mark_eV": -1.7}, "Sn 5p": {"electrons_per_atom": 2.4, "centre_eV": -3.3, "lower_mark_eV": -7.1, "upper_mark_eV": -0.6}, "P 3p": {"electrons_per_atom": 3.4, "centre_eV": -4.94, "lower_mark_eV": -7.4, "upper_mark_eV": -1.0}}, "states_at_the_fermi_level_per_eV_per_atom": 0.49, "mean_states_per_eV_per_atom_in_ranges_from_the_fermi_level": {"−1.5 to 0 eV": 0.58, "−0.3 to 0 eV": 0.39, "0 to 0.3 eV": 0.39, "0 to 1.5 eV": 0.3}, "shares_at_the_fermi_level_percent": {"Pt 5d": 37, "P 3p": 18, "Sn 5p": 18, "Sn 5s": 4, "the rest": 24}, "states_at_the_fermi_level_per_eV_per_atom_of_its_element": {"Pt 5d": 0.31, "Sn 5s": 0.11, "Sn 5p": 0.52, "P 3p": 0.52}}, "structure": {"cell": {"a": 3.858, "c": 29.507}, "sites": [["Mg", "2a", 0, 0, 0], ["Pt", "2b", 0, 0, 0.5], ["Pt", "4e", 0, 0, 0.3065], ["Pt", "8g", 0, 0.5, 0.0708], ["Sn", "4e", 0, 0, 0.2121], ["P", "4e", 0, 0, 0.3846]], "relaxed_in": "r²SCAN", "starting_structure": "a calculated one from the Alexandria database"}, "ground_state": {"method": "r²SCAN", "program": "our DFT code", "energy_above_hull_meV_per_atom": 60, "magnetic_order": "none"}, "notes_on_the_results": {"notes": ["Within 1.5 eV of the Fermi level the density of states, per eV and atom and averaged over about 0.1 eV, is highest (0.86) at −1.40 eV. Within 1.5 eV of the Fermi level it is lowest (0.23) at +0.90 eV."]}, "run_times": {"this_property": ["Our DFT code, r²SCAN single point with density of states (12 atoms, 9×9×9 k-mesh, 17×17×17 k-mesh for the density of states): 54 s on 16 vCPUs (AMD EPYC)."]}}